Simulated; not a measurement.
{"material": "amorphous Ga₀.₅Zr₀.₅O₁.₅N₀.₁₇ on GaN", "family": "amorphous insulators on GaN and silicon carbide", "design": {"channel": "GaN", "host": "Zr", "guest": "Ga", "share": 0.5, "nitrogen": 0.1}, "what": "one cell of amorphous Ga₀.₅Zr₀.₅O₁.₅N₀.₁₇", "formula": "Ga21Zr21N7O63", "method": "Quenched from the melt with the learned potential PET-MAD, which also gave the vibrations, and relaxed with its cell in r²SCAN (our DFT code). The gap with vibrations is from one snapshot, so its difference from the gap at rest is noisy. A gap is at Γ. It passes over one filled level for every 20 anions, and up to as many empty ones that are spread over fewer than ten atoms. The optical permittivity is from r²SCAN in VASP.", "check_against_measurements": {"summary": "Barriers for holes were compared with 18 photoemission values from three groups, mostly of simple oxides on GaN. A change of insulator within one group's values was 0.63 eV off, against 1.03 eV for predicting no change, but among the metal oxides alone it was hardly better than predicting no change. Barriers for electrons failed the same check (1.6 eV off, no better than no change), and oxynitrides, the interface's own dipole and the other properties are unchecked.", "properties": {"barrier for holes": {"bar": "missed, with an error in a change of 0.63 eV, where 0.5 was allowed and predicting no change gives 1.03", "least_change_taken_as_resolved": "0.65 eV"}}, "failed": {"barrier for electrons": "an error in a change of 1.63 eV, against a bar of 0.50 and 1.60 for predicting no change"}}, "known_limit": "Against 12 measured cases on GaN and SiC, ten of this method's conduction edges were within about 0.8 eV, as often high as low. MgO's was about 3 eV too low, and that of an oxide of Al and Ti 1.5 eV too high. So a change in the barrier for electrons between insulators was no better than predicting none.", "caveats": ["By our own rule, a cell is partly crystallised if its cations' strongest Bragg peak is over half a perfect crystal's. Glassy ones have 0.15 to 0.4 of it, and some lie between.", "The hybrid's gaps of these glasses can miss those of real films by about 2 eV either way. Silica's is 9.9 eV against a measured 8.9 (Afanas'ev and Stesmans, 2000), and MgO's barriers on GaN are 2.3 eV for holes and 0.1 for electrons, against a measured 1.2 and 2.8 (Supardan and colleagues, 2019)."], "quench_ps": 13.8, "partly_crystallised": false, "density_g_cm3": 5.079, "optical_permittivity_zz": 4.141, "gap_ev": {"r2scan": 3.688, "hse06": 4.661, "dielectric_dependent_pbe0": 5.326, "dielectric_dependent_pbe0_with_vibrations": 5.116}, "cations": {"Ga": {"anions_around": 4.143, "median_bond_angstrom": 1.886}, "Zr": {"anions_around": 6.619, "median_bond_angstrom": 2.149}}, "largest_force_left_ev_angstrom": 0.05, "structure_from_learned_potential": {"lattice_angstrom": [[11.399, 0.0, 0.0], [0.0, 11.399, 0.0], [0.0, 0.0, 11.399]], "sites_fractional": [["N", 0.5475, 0.6967, 0.8487], ["O", 0.9338, 0.4005, 0.5486], ["Zr", 0.8043, 0.8132, 0.5633], ["Zr", 0.9456, 0.2952, 0.7912], ["Ga", 0.9983, 0.0898, 0.5754], ["O", 0.5893, 0.314, 0.9326], ["O", 0.3437, 0.4769, 0.7713], ["Ga", 0.3287, 0.5057, 0.064], ["Ga", 0.4217, 0.1851, 0.2299], ["O", 0.5972, 0.7528, 0.0962], ["Ga", 0.6334, 0.2716, 0.3546], ["O", 0.1822, 0.1302, 0.9315], ["O", 0.2379, 0.423, 0.1794], ["Ga", 0.6543, 0.2701, 0.6688], ["Ga", 0.8424, 0.2738, 0.4974], ["Ga", 0.6085, 0.6287, 0.9895], ["Zr", 0.0598, 0.845, 0.7106], ["O", 0.2053, 0.08, 0.44], ["Ga", 0.4258, 0.4537, 0.6259], ["O", 0.3985, 0.2033, 0.8346], ["O", 0.189, 0.5723, 0.3547], ["O", 0.3468, 0.7247, 0.4742], ["Zr", 0.1891, 0.2712, 0.0417], ["Zr", 0.1972, 0.7639, 0.953], ["O", 0.3235, 0.763, 0.8026], ["O", 0.065, 0.0001, 0.2637], ["O", 0.9402, 0.0175, 0.0586], ["Ga", 0.6421, 0.0877, 0.1742], ["O", 0.8871, 0.8741, 0.7178], ["O", 0.1482, 0.8266, 0.3873], ["O", 0.7721, 0.3577, 0.7506], ["O", 0.529, 0.3632, 0.7073], ["O", 0.2972, 0.2817, 0.619], ["O", 0.3831, 0.6072, 0.192], ["Zr", 0.8669, 0.1904, 0.0848], ["Zr", 0.1586, 0.3698, 0.549], ["Zr", 0.6233, 0.0177, 0.4757], ["O", 0.4997, 0.1256, 0.1013], ["O", 0.3407, 0.9043, 0.2655], ["O", 0.0964, 0.0344, 0.6909], ["O", 0.706, 0.9393, 0.1837], ["Ga", 0.0999, 0.4734, 0.2578], ["O", 0.1964, 0.827, 0.6026], ["O", 0.3304, 0.0289, 0.6411], ["N", 0.1332, 0.5325, 0.622], ["O", 0.5507, 0.7793, 0.3136], ["Zr", 0.297, 0.934, 0.4975], ["Zr", 0.1167, 0.1663, 0.3162], ["O", 0.8467, 0.7494, 0.0963], ["O", 0.0911, 0.8984, 0.8821], ["Zr", 0.5224, 0.7248, 0.4825], ["O", 0.8798, 0.1762, 0.6536], ["O", 0.4957, 0.9804, 0.8695], ["O", 0.0872, 0.6895, 0.8096], ["O", 0.7311, 0.9004, 0.409], ["Ga", 0.6295, 0.6651, 0.713], ["Ga", 0.6876, 0.5343, 0.3676], ["N", 0.6788, 0.2115, 0.5102], ["Ga", 0.0498, 0.0405, 0.9346], ["O", 0.5179, 0.5901, 0.6148], ["N", 0.7431, 0.5409, 0.9743], ["Zr", 0.7993, 0.9102, 0.0349], ["O", 0.7451, 0.2085, 0.2231], ["O", 0.3668, 0.8183, 0.0172], ["O", 0.7236, 0.6776, 0.4379], ["O", 0.0931, 0.2707, 0.6898], ["O", 0.9283, 0.1252, 0.8654], ["O", 0.2647, 0.1794, 0.2057], ["O", 0.4726, 0.5246, 0.9759], ["O", 0.9517, 0.9419, 0.5172], ["Ga", 0.7247, 0.397, 0.907], ["Zr", 0.7251, 0.7716, 0.2634], ["Ga", 0.001, 0.8982, 0.3748], ["Zr", 0.1762, 0.6734, 0.5005], ["O", 0.9662, 0.4799, 0.7921], ["O", 0.8575, 0.3169, 0.9697], ["Ga", 0.9956, 0.7128, 0.1768], ["Zr", 0.255, 0.1528, 0.7286], ["O", 0.9123, 0.7862, 0.3052], ["Ga", 0.3913, 0.6161, 0.851], ["O", 0.6553, 0.1429, 0.7729], ["Ga", 0.4449, 0.3644, 0.8687], ["O", 0.9855, 0.713, 0.5644], ["O", 0.4775, 0.9231, 0.4883], ["O", 0.7844, 0.6428, 0.6719], ["Ga", 0.8348, 0.5505, 0.1056], ["Zr", 0.4349, 0.7762, 0.1768], ["O", 0.0353, 0.2309, 0.148], ["Ga", 0.1862, 0.884, 0.2323], ["O", 0.7246, 0.5925, 0.2231], ["N", 0.9801, 0.5479, 0.1788], ["O", 0.7459, 0.3893, 0.383], ["O", 0.1058, 0.3596, 0.9138], ["O", 0.3303, 0.4576, 0.4968], ["O", 0.9684, 0.1779, 0.4381], ["O", 0.1248, 0.3454, 0.3695], ["Zr", 0.5432, 0.1321, 0.9184], ["O", 0.7191, 0.0966, 0.0188], ["O", 0.7384, 0.9096, 0.8791], ["O", 0.626, 0.7947, 0.6121], ["Zr", 0.9339, 0.5519, 0.637], ["Zr", 0.145, 0.5149, 0.8168], ["Ga", 0.4542, 0.8343, 0.87], ["O", 0.5529, 0.1131, 0.3224], ["O", 0.5241, 0.5498, 0.3839], ["O", 0.7312, 0.9862, 0.6097], ["Zr", 0.3706, 0.4842, 0.3279], ["O", 0.343, 0.347, 0.002], ["N", 0.1286, 0.7861, 0.1191], ["N", 0.2415, 0.588, 0.9532], ["O", 0.4769, 0.3275, 0.2951], ["Zr", 0.794, 0.0307, 0.7656]]}, "structure_after_r2scan": {"lattice_angstrom": [[10.84, 0.048, -0.198], [0.048, 11.364, 0.057], [-0.198, 0.057, 11.91]], "sites_fractional": [["N", 0.5254, 0.7084, 0.8338], ["O", 0.9162, 0.4152, 0.5509], ["Zr", 0.8183, 0.8301, 0.5704], ["Zr", 0.9494, 0.2852, 0.8015], ["Ga", 0.016, 0.0814, 0.5888], ["O", 0.5843, 0.3187, 0.9185], ["O", 0.35, 0.4736, 0.77], ["Ga", 0.3258, 0.5084, 0.0737], ["Ga", 0.4223, 0.1921, 0.2412], ["O", 0.6009, 0.7733, 0.0609], ["Ga", 0.5954, 0.2769, 0.4055], ["O", 0.185, 0.0984, 0.0016], ["O", 0.2437, 0.436, 0.1967], ["Ga", 0.6445, 0.2569, 0.6786], ["Ga", 0.8385, 0.2775, 0.4984], ["Ga", 0.6033, 0.6407, 0.9669], ["Zr", 0.0979, 0.8139, 0.72], ["O", 0.2267, 0.0818, 0.4123], ["Ga", 0.4219, 0.462, 0.6216], ["O", 0.3832, 0.2199, 0.8369], ["O", 0.1496, 0.5838, 0.3523], ["O", 0.3539, 0.6753, 0.4267], ["Zr", 0.186, 0.258, 0.0528], ["Zr", 0.1736, 0.7439, 0.9677], ["O", 0.2843, 0.7657, 0.804], ["O", 0.0578, 0.0115, 0.2618], ["O", 0.9262, 0.9887, 0.0602], ["Ga", 0.6458, 0.0856, 0.2058], ["O", 0.937, 0.9103, 0.7055], ["O", 0.1774, 0.8472, 0.385], ["O", 0.7581, 0.3557, 0.7513], ["O", 0.4846, 0.3142, 0.6503], ["O", 0.2623, 0.2639, 0.5526], ["O", 0.387, 0.6131, 0.1884], ["Zr", 0.8709, 0.1697, 0.0718], ["Zr", 0.1221, 0.3762, 0.5414], ["Zr", 0.5969, 0.0051, 0.506], ["O", 0.5111, 0.1448, 0.1179], ["O", 0.3602, 0.9237, 0.2143], ["O", 0.1783, 0.0446, 0.6423], ["O", 0.6972, 0.9335, 0.195], ["Ga", 0.0862, 0.4715, 0.2504], ["O", 0.2259, 0.8087, 0.5948], ["O", 0.4328, 0.0589, 0.5958], ["N", 0.1188, 0.5403, 0.6261], ["O", 0.5597, 0.7581, 0.2979], ["Zr", 0.2912, 0.9514, 0.5049], ["Zr", 0.1105, 0.1789, 0.3163], ["O", 0.8452, 0.7525, 0.1158], ["O", 0.105, 0.891, 0.879], ["Zr", 0.5304, 0.7147, 0.4621], ["O", 0.9046, 0.1631, 0.676], ["O", 0.4654, 0.9912, 0.8811], ["O", 0.063, 0.6716, 0.8113], ["O", 0.7224, 0.8977, 0.423], ["Ga", 0.6158, 0.6926, 0.7061], ["Ga", 0.7017, 0.5246, 0.3636], ["N", 0.6804, 0.2043, 0.5302], ["Ga", 0.0542, 0.011, 0.9622], ["O", 0.5243, 0.5898, 0.6117], ["N", 0.7422, 0.5489, 0.9682], ["Zr", 0.7623, 0.8932, 0.0334], ["O", 0.777, 0.1828, 0.207], ["O", 0.3552, 0.7913, 0.0042], ["O", 0.7351, 0.6671, 0.4429], ["O", 0.1081, 0.3143, 0.709], ["O", 0.9436, 0.1145, 0.8828], ["O", 0.2593, 0.191, 0.2151], ["O", 0.4678, 0.5325, 0.9718], ["O", 0.953, 0.9593, 0.5011], ["Ga", 0.7281, 0.4036, 0.9027], ["Zr", 0.7441, 0.776, 0.2817], ["Ga", 0.0157, 0.9077, 0.3745], ["Zr", 0.1829, 0.6615, 0.4971], ["O", 0.9502, 0.4733, 0.791], ["O", 0.8508, 0.3046, 0.9616], ["Ga", 0.007, 0.7148, 0.1884], ["Zr", 0.3255, 0.1735, 0.6768], ["O", 0.9353, 0.779, 0.3207], ["Ga", 0.3726, 0.6183, 0.8521], ["O", 0.6519, 0.134, 0.7853], ["Ga", 0.4257, 0.373, 0.8926], ["O", 0.9888, 0.726, 0.5741], ["O", 0.4549, 0.8957, 0.451], ["O", 0.7842, 0.6808, 0.6841], ["Ga", 0.8286, 0.5687, 0.1008], ["Zr", 0.4444, 0.7822, 0.1608], ["O", 0.0307, 0.2368, 0.1505], ["Ga", 0.1964, 0.9069, 0.2286], ["O", 0.7353, 0.5948, 0.2305], ["N", 0.9899, 0.5551, 0.1509], ["O", 0.7392, 0.3683, 0.3816], ["O", 0.1001, 0.3405, 0.9184], ["O", 0.3008, 0.4784, 0.5063], ["O", 0.9944, 0.1997, 0.4737], ["O", 0.0958, 0.3558, 0.3608], ["Zr", 0.5421, 0.1359, 0.932], ["O", 0.7068, 0.0747, 0.0056], ["O", 0.7587, 0.8838, 0.8694], ["O", 0.608, 0.8096, 0.5952], ["Zr", 0.9233, 0.5636, 0.6461], ["Zr", 0.1361, 0.4879, 0.8106], ["Ga", 0.4257, 0.8427, 0.8685], ["O", 0.5563, 0.1178, 0.3404], ["O", 0.5345, 0.5351, 0.3894], ["O", 0.7324, 0.9839, 0.6258], ["Zr", 0.3568, 0.5081, 0.3366], ["O", 0.3475, 0.3469, 0.0268], ["N", 0.1337, 0.7978, 0.1263], ["N", 0.2301, 0.5698, 0.949], ["O", 0.4545, 0.3296, 0.3256], ["Zr", 0.8058, 0.0233, 0.7797]]}, "run_times": ["r²SCAN and HSE06 on the channel's crystal in our DFT code (4 atoms): 11 s on 16 vCPUs (Intel Xeon).", "melt, quench and vibrations of the glass with PET-MAD, 6 runs (112 atoms): 2,279 to 2,436 s each on 4 vCPUs (AMD EPYC).", "r²SCAN relaxation of the glass in our DFT code, 6 runs (112 atoms): 218 to 1,374 s each on 16 vCPUs (AMD EPYC, Intel Xeon).", "levels of the glass in our DFT code, once with HSE06 and twice with dielectric-dependent PBE0, 6 runs (112 atoms): 276 to 1,089 s each on 16 vCPUs (AMD EPYC, Intel Xeon).", "melt and quench of the insulator on the channel with PET-MAD, 10 runs (294 atoms): 595 to 1,706 s each on 16 vCPUs (AMD EPYC, Intel Xeon).", "r²SCAN relaxation of the stack in our DFT code, 10 runs (384 atoms): 383 to 721 s each on 16 vCPUs (AMD EPYC, Intel Xeon)."]}